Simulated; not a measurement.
{"material": "Pt₃Ga on 6H-SiC(0001)", "family": "contacts to silicon carbide", "design": {"semiconductor": "6H-SiC", "face": "(0001)", "contact": "Pt3Ga"}, "name": "Pt₃Ga on 6H-SiC(0001)", "semiconductor": "6H-SiC", "semiconductor_face": "(0001)", "contact": "Pt3Ga", "contact_structure": "relaxed from COD 1523390", "contact_space_group": "P4/mbm", "spin": "none, so any magnetic order is left out", "terminating_element": null, "segregated_element": null, "method": "Periodic cells of alternating semiconductor and contact, each with two interfaces and its own orientation of the contact, which takes the strain. The learned potential PET-MAD chose each cell's endings and arrangement. Our DFT code then relaxed all but the semiconductor's middle in r²SCAN (PAW, 480 eV). A barrier joins r²SCAN's Fermi level to the bulk's HSE06 band edges through the electrostatic potential in that middle, with spin–orbit coupling in the valence edge. It is the named face's, and the interface energy is the mean of that face's and the opposite one's. The interface energy is against the bulk semiconductor and the strained contact, whose strain energy is the learned potential's, at the chemical potentials given, which are in the middle of any range that is left free, and against the pure element for any added atoms. That with no reservoir has each cell at the potentials that favour it least, of those that the two crystals allow. A relaxation has settled once its forces are under 0.12 eV/Å and the next step promises under 0.03 eV, or once they are under 0.35 eV/Å and two steps have gained under 0.03 eV.", "check_against_measurements": {"summary": "This method failed its comparison with measurements on such contacts. Against 8 published barriers of cleanly laid or reacted contacts on bare 6H-SiC, it was 0.39 eV off (root mean square), and 0.18 eV too high on average. Seven more, on oxygen-covered 3C-SiC, were 0.71 eV too low. Over all 15, the difference between two contacts was 0.51 eV off, which is worse than the 0.41 eV of predicting none, and had the right sign in only 12 of 23 pairs that differ by 0.2 eV or more. Most compounds, and interface energies, are unchecked. The calculated gaps are 0.11 to 0.14 eV under the measured ones in Hara's thesis (Kyoto University). So these values are this method's, and aren't known to be a real contact's.", "properties": {}}, "notes": ["with one cell, the barrier is that of the arrangement found, and another search could give a different one", "on this polar face the barrier is rough, as the potential's slope in the semiconductor's middle is followed in a straight line to the face", "every interface is clean and at 0 K; the search lets the outer 3 to 4 Å of each crystal mix, which for a reactive metal can take up most or all of the contact, as that may be only 11 Å thick", "the search is short and can miss the lowest arrangement, and the barriers have no image lowering or band bending", "the k-mesh is shifted to leave out the zone's centre, so states at a band's very edge aren't sampled; a negative barrier means that the Fermi level lies in the band, and its size is rough", "VASP supplied the band edges' small steps from the k-mesh to the true extrema, and the spin–orbit shift", "the search could add or remove outer atoms, so the element that meets the contact needn't be the one that usually ends this face"], "electron_barrier_eV": 1.74, "hole_barrier_eV": 1.17, "hse06_band_gap_eV": 2.91, "interface_energy_J_per_m2": 0.35, "interface_energy_with_no_reservoir_J_per_m2": 0.75, "values_are": "means over the cells", "cells_without_a_result": 0, "barrier_standard_error_eV": 0.27, "barrier_standard_error_is": "from the 0.27 eV by which such a contact's cells usually scatter", "chemical_potentials_against_the_elements_eV": {"Si": -0.36, "C": -0.36, "Pt": -0.32, "Ga": -0.96}, "cells": [{"contact_face": "(101)", "contact_strains_percent": [-3.1, -4.2], "area_angstrom2": 49.2, "formula": "C54Ga13Pt40Si60", "electron_barrier_eV": 1.74, "hole_barrier_eV": 1.17, "interface_energy_J_per_m2": 0.35, "rough_electron_barrier_at_the_opposite_face_eV": 0.89, "k_mesh": [6, 4, 1], "largest_force_eV_per_angstrom": 0.105, "relaxation_settled": true, "thickest_mixed_layer_angstrom": 0.0, "contact_atoms": 53, "contact_atoms_over_3.6_angstrom_from_the_semiconductors": 38, "structure_from_the_learned_potential": {"lattice_angstrom": [[0.0, 5.329, 0.0], [-9.23, 0.0, 0.0], [3.102, -1.57, 40.757]], "species": ["Ga", "Ga", "Ga", "Pt", "Pt", "Pt", "Pt", "Pt", "Pt", "Pt", "Pt", "Pt", "Pt", "Si", "Si", "Si", "Si", "Si", "Si", "C", "C", "C", "C", "C", "C", "Si", "Si", "Si", "Si", "Si", "Si", "C", "C", "C", "C", "C", "C", "Si", "Si", "Si", "Si", "Si", "Si", "C", "C", "C", "C", "C", "C", "Si", "Si", "Si", "Si", "Si", "Si", "C", "C", "C", "C", "C", "C", "Si", "Si", "Si", "Si", "Si", "Si", "C", "C", "C", "C", "C", "C", "Si", "Si", "Si", "Si", "Si", "Si", "C", "C", "C", "C", "C", "C", "Si", "Si", "Si", "Si", "Si", "Si", "C", "C", "C", "C", "C", "C", "Si", "Si", "Si", "Si", "Si", "Si", "C", "C", "C", "C", "C", "C", "Si", "Si", "Si", "Si", "Si", "Si", "C", "C", "C", "C", "C", "C", "Si", "Si", "Si", "Si", "Si", "Si", "Pt", "Pt", "Pt", "Pt", "Pt", "Pt", "Ga", "Ga", "Ga", "Pt", "Ga", "Pt", "Pt", "Pt", "Pt", "Pt", "Pt", "Ga", "Pt", "Pt", "Pt", "Pt", "Ga", "Pt", "Pt", "Ga", "Pt", "Pt", "Pt", "Pt", "Ga", "Pt", "Pt", "Ga", "Pt", "Pt", "Pt", "Pt", "Ga", "Pt"], "cartesian_positions_angstrom": [[-5.893, 2.168, -16.421], [-1.474, 4.337, -16.286], [-8.342, 0.614, -15.563], [-1.325, 1.562, -15.979], [-8.358, 3.133, -15.998], [-3.787, 0.604, -16.064], [-6.216, 4.799, -16.156], [-3.705, 3.264, -15.734], [-6.542, 1.712, -13.812], [-2.718, 1.678, -13.68], [-1.548, 4.308, -13.592], [-4.666, 4.828, -13.664], [-7.697, 4.3, -13.618], [0.007, 3.226, -12.269], [-8.018, 0.87, -12.223], [-3.308, 3.48, -12.291], [-5.947, 3.457, -12.278], [-1.187, 0.873, -12.204], [-4.631, 1.296, -12.258], [-3.087, 3.564, -10.416], [-0.003, 3.518, -10.393], [-6.153, 3.557, -10.403], [-7.696, 0.887, -10.368], [-1.519, 0.882, -10.354], [-4.619, 0.92, -10.399], [-7.696, 4.427, -9.775], [-1.538, 4.425, -9.774], [-4.619, 4.462, -9.778], [-3.07, 1.784, -9.766], [-6.157, 1.785, -9.752], [-9.226, 1.767, -9.694], [-7.694, 4.434, -7.883], [-4.617, 4.448, -7.89], [-1.541, 4.431, -7.883], [-3.076, 1.78, -7.88], [-6.158, 1.779, -7.872], [-9.229, 1.773, -7.836], [-4.616, 2.668, -7.242], [-3.077, 0.001, -7.243], [-6.157, -0.0, -7.24], [-9.232, 5.318, -7.23], [-1.543, 2.664, -7.224], [-7.69, 2.665, -7.221], [-6.155, 5.329, -5.349], [-7.691, 2.665, -5.338], [-3.079, 5.329, -5.35], [-4.616, 2.666, -5.351], [-0.002, -0.005, -5.343], [-1.542, 2.664, -5.34], [-7.692, 4.441, -4.714], [-0.001, 1.775, -4.716], [-4.616, 4.441, -4.719], [-6.153, 1.776, -4.717], [-1.541, 4.441, -4.715], [-3.079, 1.776, -4.717], [-7.692, 4.441, -2.831], [0.0, 1.776, -2.831], [-4.615, 4.441, -2.831], [-6.153, 1.776, -2.831], [-1.538, 4.441, -2.831], [-3.077, 1.776, -2.831], [0.0, 3.553, -2.204], [-1.538, 0.888, -2.204], [-6.153, 3.553, -2.204], [-7.692, 0.888, -2.204], [-3.077, 3.553, -2.204], [-4.615, 0.888, -2.204], [0.0, 3.553, -0.317], [-1.538, 0.888, -0.317], [-6.153, 3.553, -0.317], [-7.692, 0.888, -0.317], [-3.077, 3.553, -0.317], [-4.615, 0.888, -0.317], [-6.153, 5.329, 0.314], [-7.692, 2.664, 0.314], [-3.077, 5.329, 0.314], [-4.615, 2.664, 0.314], [0.0, 0.0, 0.314], [-1.538, 2.664, 0.314], [-6.153, 5.329, 2.206], [-7.692, 2.664, 2.206], [-3.077, 5.329, 2.206], [-4.615, 2.664, 2.206], [0.0, 0.0, 2.206], [-1.538, 2.664, 2.206], [0.0, 3.553, 2.831], [-1.538, 0.888, 2.831], [-6.153, 3.553, 2.831], [-7.692, 0.888, 2.831], [-3.077, 3.553, 2.831], [-4.615, 0.888, 2.831], [0.002, 3.556, 4.718], [-1.538, 0.887, 4.718], [-6.153, 3.551, 4.718], [-7.694, 0.89, 4.718], [-3.08, 3.555, 4.718], [-4.614, 0.89, 4.718], [-7.686, 4.444, 5.35], [-0.004, 1.781, 5.349], [-4.621, 4.445, 5.349], [-6.155, 1.771, 5.35], [-1.539, 4.436, 5.348], [-3.072, 1.78, 5.348], [-1.54, 4.431, 7.233], [-3.069, 1.781, 7.234], [-0.008, 1.783, 7.235], [-7.681, 4.445, 7.235], [-4.624, 4.448, 7.235], [-6.155, 1.766, 7.236], [-4.617, 2.666, 7.846], [-9.229, 5.329, 7.843], [-3.078, 5.329, 7.852], [-7.691, 2.666, 7.857], [-1.539, 2.665, 7.907], [-6.154, 5.33, 7.912], [-9.227, 5.329, 9.704], [-4.617, 2.668, 9.711], [-3.079, 5.331, 9.722], [-7.692, 2.668, 9.729], [-1.539, 2.666, 9.857], [-6.154, 5.332, 9.866], [-1.529, 4.5, 10.402], [-3.129, 1.758, 10.408], [-4.572, 4.41, 10.417], [-9.187, 1.741, 10.411], [-6.146, 1.836, 10.421], [-7.742, 4.424, 10.421], [-1.556, 5.09, 12.683], [-8.67, 1.455, 12.693], [-3.628, 1.444, 12.694], [-4.054, 4.135, 12.709], [-6.173, 2.405, 12.718], [-8.241, 4.102, 12.708], [-1.534, 2.675, 13.114], [-6.162, 5.287, 13.185], [-4.571, 2.686, 15.058], [-7.15, 1.163, 15.181], [-0.064, 5.326, 15.124], [-2.203, 1.31, 15.25], [-9.2, 2.845, 15.208], [-2.441, 3.982, 15.229], [-4.627, 0.176, 15.285], [-6.73, 3.817, 15.499], [-5.553, 1.785, 17.373], [-2.967, 0.168, 17.527], [-7.629, 0.088, 17.696], [-0.657, 1.493, 17.573], [-0.776, 4.164, 17.526], [-3.076, 2.745, 17.64], [-7.745, 2.858, 17.782], [-5.16, 4.43, 17.868], [-4.092, 1.125, 19.705], [-1.504, 2.732, 19.736], [-6.178, 2.803, 19.93], [-8.473, 1.383, 20.062], [-8.592, 4.052, 20.022], [-1.618, 0.149, 19.848], [-6.281, 0.057, 20.029], [-3.712, 3.79, 20.226], [-2.459, 1.778, 21.991], [0.156, 0.218, 22.45], [-4.524, 0.067, 22.408], [-6.784, 1.479, 22.352], [-6.905, 4.149, 22.282], [0.013, 2.715, 22.415], [-4.65, 2.854, 22.479], [-2.026, 4.433, 22.308]]}, "structure_relaxed_in_r2scan": {"lattice_angstrom": [[0.0, 5.329, 0.0], [-9.23, 0.0, 0.0], [3.123, -1.517, 40.773]], "species": ["Ga", "Ga", "Ga", "Pt", "Pt", "Pt", "Pt", "Pt", "Pt", "Pt", "Pt", "Pt", "Pt", "Si", "Si", "Si", "Si", "Si", "Si", "C", "C", "C", "C", "C", "C", "Si", "Si", "Si", "Si", "Si", "Si", "C", "C", "C", "C", "C", "C", "Si", "Si", "Si", "Si", "Si", "Si", "C", "C", "C", "C", "C", "C", "Si", "Si", "Si", "Si", "Si", "Si", "C", "C", "C", "C", "C", "C", "Si", "Si", "Si", "Si", "Si", "Si", "C", "C", "C", "C", "C", "C", "Si", "Si", "Si", "Si", "Si", "Si", "C", "C", "C", "C", "C", "C", "Si", "Si", "Si", "Si", "Si", "Si", "C", "C", "C", "C", "C", "C", "Si", "Si", "Si", "Si", "Si", "Si", "C", "C", "C", "C", "C", "C", "Si", "Si", "Si", "Si", "Si", "Si", "C", "C", "C", "C", "C", "C", "Si", "Si", "Si", "Si", "Si", "Si", "Pt", "Pt", "Pt", "Pt", "Pt", "Pt", "Ga", "Ga", "Ga", "Pt", "Ga", "Pt", "Pt", "Pt", "Pt", "Pt", "Pt", "Ga", "Pt", "Pt", "Pt", "Pt", "Ga", "Pt", "Pt", "Ga", "Pt", "Pt", "Pt", "Pt", "Ga", "Pt", "Pt", "Ga", "Pt", "Pt", "Pt", "Pt", "Ga", "Pt"], "cartesian_positions_angstrom": [[-5.92, 2.134, -16.42], [-1.495, 4.306, -16.285], [-8.344, 0.585, -15.564], [-1.329, 1.506, -16.008], [-8.367, 3.1, -15.999], [-3.806, 0.58, -16.041], [-6.234, 4.747, -16.148], [-3.743, 3.247, -15.769], [-6.521, 1.698, -13.759], [-2.687, 1.749, -13.7], [-1.604, 4.369, -13.584], [-4.636, 4.798, -13.671], [-7.684, 4.249, -13.618], [-0.043, 3.317, -12.263], [-8.006, 0.809, -12.235], [-3.314, 3.48, -12.262], [-5.942, 3.469, -12.273], [-1.187, 0.905, -12.204], [-4.594, 1.279, -12.272], [-3.084, 3.568, -10.394], [-0.004, 3.531, -10.382], [-6.147, 3.559, -10.399], [-7.694, 0.889, -10.375], [-1.516, 0.892, -10.354], [-4.611, 0.92, -10.405], [-7.691, 4.434, -9.777], [-1.538, 4.438, -9.769], [-4.616, 4.465, -9.772], [-3.071, 1.788, -9.76], [-6.149, 1.786, -9.762], [-9.221, 1.771, -9.7], [-7.692, 4.44, -7.881], [-4.616, 4.452, -7.884], [-1.538, 4.44, -7.877], [-3.073, 1.782, -7.874], [-6.155, 1.782, -7.876], [-9.226, 1.779, -7.84], [-4.614, 2.672, -7.245], [-3.076, 0.004, -7.242], [-6.155, 0.004, -7.242], [-9.229, 5.324, -7.233], [-1.54, 2.669, -7.228], [-7.686, 2.67, -7.228], [-6.154, 5.331, -5.35], [-7.688, 2.667, -5.341], [-3.076, 5.331, -5.35], [-4.614, 2.667, -5.352], [0.001, -0.003, -5.343], [-1.54, 2.666, -5.342], [-7.69, 4.441, -4.714], [0.0, 1.777, -4.716], [-4.615, 4.442, -4.718], [-6.15, 1.777, -4.717], [-1.54, 4.441, -4.714], [-3.078, 1.777, -4.716], [-7.692, 4.441, -2.831], [0.0, 1.776, -2.831], [-4.615, 4.441, -2.831], [-6.153, 1.776, -2.831], [-1.538, 4.441, -2.831], [-3.077, 1.776, -2.831], [0.0, 3.553, -2.204], [-1.538, 0.888, -2.204], [-6.153, 3.553, -2.204], [-7.692, 0.888, -2.204], [-3.077, 3.553, -2.204], [-4.615, 0.888, -2.204], [0.0, 3.553, -0.317], [-1.538, 0.888, -0.317], [-6.153, 3.553, -0.317], [-7.692, 0.888, -0.317], [-3.077, 3.553, -0.317], [-4.615, 0.888, -0.317], [-6.153, 5.329, 0.314], [-7.692, 2.664, 0.314], [-3.077, 5.329, 0.314], [-4.615, 2.664, 0.314], [0.0, 0.0, 0.314], [-1.538, 2.664, 0.314], [-6.153, 5.329, 2.206], [-7.692, 2.664, 2.206], [-3.077, 5.329, 2.206], [-4.615, 2.664, 2.206], [0.0, 0.0, 2.206], [-1.538, 2.664, 2.206], [0.0, 3.553, 2.831], [-1.538, 0.888, 2.831], [-6.153, 3.553, 2.831], [-7.692, 0.888, 2.831], [-3.077, 3.553, 2.831], [-4.615, 0.888, 2.831], [0.003, 3.553, 4.715], [-1.538, 0.885, 4.715], [-6.153, 3.548, 4.715], [-7.694, 0.888, 4.715], [-3.079, 3.553, 4.715], [-4.613, 0.889, 4.715], [-7.685, 4.442, 5.347], [-0.004, 1.779, 5.348], [-4.62, 4.443, 5.347], [-6.154, 1.769, 5.348], [-1.538, 4.434, 5.346], [-3.071, 1.778, 5.347], [-1.54, 4.429, 7.23], [-3.069, 1.778, 7.231], [-0.006, 1.779, 7.232], [-7.681, 4.441, 7.232], [-4.621, 4.444, 7.231], [-6.154, 1.765, 7.232], [-4.615, 2.663, 7.846], [-9.229, 5.324, 7.842], [-3.076, 5.327, 7.851], [-7.69, 2.662, 7.853], [-1.538, 2.662, 7.905], [-6.152, 5.326, 7.908], [-9.227, 5.323, 9.701], [-4.615, 2.66, 9.708], [-3.076, 5.324, 9.725], [-7.689, 2.661, 9.732], [-1.538, 2.661, 9.857], [-6.151, 5.324, 9.862], [-1.527, 4.49, 10.408], [-3.128, 1.753, 10.414], [-4.572, 4.401, 10.417], [-9.189, 1.737, 10.404], [-6.141, 1.821, 10.416], [-7.74, 4.42, 10.418], [-1.543, 5.079, 12.69], [-8.67, 1.443, 12.678], [-3.609, 1.427, 12.694], [-4.057, 4.118, 12.702], [-6.156, 2.401, 12.71], [-8.221, 4.096, 12.696], [-1.526, 2.655, 13.103], [-6.148, 5.285, 13.144], [-4.594, 2.646, 15.036], [-7.145, 1.144, 15.15], [-0.036, 5.287, 15.106], [-2.162, 1.231, 15.303], [-9.198, 2.816, 15.213], [-2.481, 3.907, 15.181], [-4.62, 0.152, 15.271], [-6.732, 3.802, 15.544], [-5.524, 1.796, 17.359], [-2.99, 0.207, 17.519], [-7.634, 0.142, 17.704], [-0.633, 1.593, 17.655], [-0.804, 4.265, 17.459], [-3.063, 2.8, 17.649], [-7.722, 2.887, 17.746], [-5.173, 4.448, 17.873], [-4.07, 1.154, 19.695], [-1.553, 2.73, 19.784], [-6.201, 2.771, 19.921], [-8.458, 1.302, 20.137], [-8.63, 3.972, 19.939], [-1.622, 0.127, 19.859], [-6.254, 0.052, 20.026], [-3.76, 3.815, 20.241], [-2.461, 1.795, 22.002], [0.134, 0.255, 22.496], [-4.553, 0.112, 22.4], [-6.776, 1.553, 22.408], [-6.938, 4.223, 22.211], [-0.0, 2.76, 22.406], [-4.645, 2.901, 22.502], [-2.053, 4.455, 22.351]]}}], "notes_on_the_results": {"notes": ["the search could add or remove atoms at the chemical potentials given, as if from a reservoir, and the interface energy includes what that gained; had the two crystals been their only source, with pure elements left over, the same cells would give 0.75 J/m², or less if those elements reacted in turn"]}, "run_times": ["structure search with the learned potential PET-MAD (167 atoms): 503 s on 16 vCPUs (Intel Xeon).", "r²SCAN relaxation in our DFT code (167 atoms): 384 s on 16 vCPUs (Intel Xeon).", "r²SCAN single point in our DFT code (167 atoms): 884 s on 16 vCPUs (AMD EPYC)."]}